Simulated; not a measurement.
{"formula": "CuAuTe2Se2", "space_group": "P2/c", "property": "plasma frequency and Fermi velocity", "method": {"name": "r²SCAN", "program": "The DFT code and BoltzTraP2 26.3.1", "known_error": "In our tests on 28 metals, its plasma frequencies missed the measured ones by 13% in the median and were mostly too high, most of all in the magnets Fe and FeSn, at 1.7 and 2.6 times the measured."}, "notes": ["BoltzTraP2 interpolated the bands from 1411 irreducible k-points. The sums over the Fermi surface are at 300 K, without spin–orbit coupling. The plasma frequency is Drude's, unscreened. All electrons are taken to have one mean free path λ, which isn't calculated. Correlations that make electrons heavier are left out.", "The remaining notes are on the crystal's structure and ground state.", "r²SCAN puts Cu's and Ag's filled d levels too high, so such a compound's gap is typically 0.6 to 1.1 eV too narrow, and can close."], "caution": "Some of these results are doubtful; see the notes after them.", "values": {"plasma_frequency_eV": 0.42, "rms_fermi_velocity_1e5_m_per_s": 2.49, "resistivity_times_mean_free_path_1e-16_ohm_m2": 741, "lowest_plasma_frequency_eV": 0.29, "highest_plasma_frequency_eV": 0.51, "resistivity_times_mean_free_path_along_best_axis_1e-16_ohm_m2": 534, "resistivity_times_mean_free_path_along_worst_axis_1e-16_ohm_m2": null}, "structure": {"cell": {"a": 8.359, "b": 4.434, "c": 9.722, "beta": 124.1}, "sites": [["Cu", "2e", 0, -0.0189, 0.25], ["Au", "2b", 0.5, 0.5, 0], ["Te", "4g", 0.1876, 0.4214, 0.6905], ["Se", "4g", 0.2888, 0.1141, 0.521]], "relaxed_in": "r²SCAN", "starting_structure": "a calculated one, made by putting other elements into a structure from the Materials Project or the Crystallography Open Database and relaxing it with the learned potential PET-OMat"}, "ground_state": {"method": "r²SCAN", "program": "dft", "energy_above_hull_meV_per_atom": 51, "magnetic_order": "none"}, "notes_on_the_results": {"notes": ["The plasma frequency is 0.51 eV at 5° from c, 0.43 at 5° from the normal to the bc plane and 0.29 along b, with a root mean square of 0.42. On their own k-mesh, these sums have 0.027 states per eV and atom at the Fermi level.", "The resistivity times λ is 534 × 10⁻¹⁶ Ω m² at 2° from c, 714 at 2° from the normal to the bc plane and 1300 along b, with a harmonic mean of 741. A product of over 999 isn't given as a value, since it is only rough, and the k-mesh's noise can make it far too low.", "In this method it has few carriers, whose number rests on a slight overlap of the bands, so these figures are only rough."]}, "run_times": {"this_property": ["r²SCAN single point with band energies, 8 runs (12 atoms, 144 k-points): from 15 s (bands at 80 k-points) to 41 s (bands at 706 k-points) on 16 vCPUs (AMD EPYC), summing to 4.4 min.", "BoltzTraP2, band interpolation and Boltzmann transport, 4 runs (12 atoms, 4 bands): from 2 s (80 irreducible k-points) to 9 s (1,411 irreducible k-points) on 4 vCPUs (AMD EPYC), summing to 16 s.", "Together these used 72 vCPU-minutes."]}}